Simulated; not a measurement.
{"formula": "SrGaAlS4", "space_group": "P4/nbm", "property": "point defect", "of": {"defect": "La on Sr's site"}, "method": {"name": "HSE06 supercell at one k-point, with the atoms held where r²SCAN left them after a search in PBEsol, and corrected for its size", "program": "VASP 6.6.1, with our DFT code for the band gap and the permittivities, and pydefect 0.10.1 for the correction"}, "notes": ["Charges from +1 to −1 were calculated, in a supercell of 56 atoms whose images lie 11.9 Å apart. There, at one mean-value k-point, away from Γ, VASP relaxed eleven defect structures with PBEsol, and then, with r²SCAN, the best at each charge that the defect held. A relaxation stops, often at its first step in the second functional, once it is predicted to gain under 4 meV more in the first or 8 meV in the second, and that gain is counted. One that runs out of steps may have up to 50 meV left. The size correction (after Kumagai and Oba) uses a static permittivity of 7.9 to 9.5 by axis.", "This La has its usual valence at a charge of +1, so at −1 the last electrons may be trapped on the host's atoms beside it. Only the nearest neighbours are listed, so longer bonds may be left out.", "The remaining notes are on the crystal's structure and ground state.", "The gap in r²SCAN is typically 20 to 30% too narrow, by our tests."], "caution": "Some of these results are doubtful; see the notes after them.", "structure": {"origin_choice": 2, "cell": {"a": 7.487, "c": 5.948}, "sites": [["Sr", "2a", 0.25, 0.25, 0], ["Ga", "2d", 0.75, 0.25, 0.5], ["Al", "2c", 0.75, 0.25, 0], ["S", "8m", 0.0873, 0.9127, 0.2445]], "relaxed_in": "r²SCAN", "starting_structure": "a calculated one, made by putting other elements into a structure from the Materials Project or the Crystallography Open Database and relaxing it with the learned potential PET-OMat"}, "values": {"host_band_gap_eV": 3.74, "stable_charges": null, "transition_levels": [{"charges": "+1/-1", "above_valence_band_eV": null, "below_conduction_band_eV": null}]}, "ground_state": {"method": "r²SCAN", "program": "our DFT code", "energy_above_hull_meV_per_atom": 21, "magnetic_order": "none"}, "notes_on_the_results": {"notes": ["VASP then ran HSE06 on three of the defect's structures and on the perfect cell, with the atoms held. Those are the states that were stable in r²SCAN or might become so, with any other spin that lay lowest in PBEsol but that neither of the two could hold, and the hybrid hasn't tested any other charge. The valence-band top is the perfect cell's highest level, moved by r²SCAN's step from its k-point to the true top, and the gap of 3.7 eV is HSE06's by our DFT code.", "The study in r²SCAN has these doubts. At a charge of 0 the electron settles on La, whose empty 4f levels r²SCAN puts too low, so that charge's energy and levels aren't settled. The hybrid ran only on its structures, so a level beside a charge of 0 isn't settled here either.", "As the Fermi level rises through the gap, the defect's charge seems to go from +1 to −1. (+1/−1) isn't settled: at a charge of 0, the study in r²SCAN, with self-interaction taken out, traps its electron, and the hybrid binds it less than that study does, and by under 0.6 eV if at all, on a structure from that study. Whatever that state's energy, the charges +1 and −1 cross 3.60 eV above the valence-band top and 0.14 eV below the conduction-band bottom, so the donor level is at least that deep. The charge of −1 may not be stable at all, since the state at a charge of 0 may lie lower.", "Counting from the valence-band top, the study from r²SCAN's energies, in the same gap, has (+1/0) at 3.07 eV. That study's energy at a charge of 0 isn't plain r²SCAN's, whose self-interaction tends to spread a carrier. The trapped electron's energy is taken from its orbital, as calculated in the same structure without that carrier. Not all of that study's levels are settled.", "At a charge of +1, it has 8 S at 3.09 Å and 4 Al at 3.72 to 3.75 Å, where Sr had 8 S at 3.16 Å and 4 Al at 3.74 Å. At a charge of −1, it has 8 S at 2.79 to 3.18 Å and 4 Al at 3.65 to 3.79 Å, where Sr had 8 S at 3.16 Å and 4 Al at 3.74 Å.", "With self-interaction taken out, the study in r²SCAN traps an electron 0.68 eV from the conduction-band bottom, at a charge of 0. Methods can differ by half an eV or more on such a carrier, even on one structure.", "Where La has a partly filled d or f shell, its levels are less sure, since its structures and spins come from semilocal functionals, and a hybrid too can misplace such a shell. At a charge of −1 the extra electrons spread widely from each of the search's usual starting structures that settled in PBEsol, whose conduction band lies too low. So four distorted starting structures were relaxed again at a k-point where that band lies 0.29 eV higher. The lowest structure that kept those electrons localised was relaxed in r²SCAN at the usual k-point, and kept them there too.", "These further numbers aren't settled. A state at a charge of 0 isn't counted, since a carrier is bound less than in r²SCAN with its self-interaction taken out. If it is counted, then by HSE06's own states, at +1, 0 and −1, (+1/0) lies 0.12 eV inside the conduction band.", "No starting structure put a second electron into the first one's distortion, so a state with two may lie lower than any here, which would deepen its level or add one.", "HSE06 often makes so wide a gap too narrow, by a few tenths of an eV or, in the widest, by over 2 eV, so levels may lie further from one edge or both than is given, and one just inside the true gap may be missed."], "on_the_method": {"known_error": "Twenty donors' levels were 0.13 eV from measured ones on average, but the eight deeper than 0.1 eV were 0.3 off and the worst 1.2."}}, "run_times": {"this_property": ["Our DFT code, r²SCAN single point (14 atoms, 36 k-points): 10 s on 4 vCPUs (AMD EPYC).", "Our DFT code, HSE06 single point with band energies (14 atoms, 16 k-points, bands at 2 k-points): 41 s on 16 vCPUs (AMD EPYC).", "Our DFT code, r²SCAN single point with band energies (14 atoms, 54 k-points, bands at 4 k-points): 9 s on 4 vCPUs (AMD EPYC).", "Our DFT code, r²SCAN DFPT Γ-point phonons, permittivity and Born charges with their ground state (14 atoms, 36 k-points, further k-points of its own for the field's response): 23 s on 16 vCPUs (AMD EPYC).", "pydefect, finite-size charge corrections, 19 runs: 2 to 3 s each on 4 vCPUs (Intel Xeon), summing to 40 s.", "Its runs, timed or not, include those on the perfect crystal, and the semilocal search for the defect's structures."]}}